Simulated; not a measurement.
{"formula": "Ca2ZnSi3", "space_group": "Fmmm", "property": "optical response and colour of a metal", "method": {"name": "r²SCAN", "program": "dft", "known_error": "In our tests on 21 metals, its reflectance near 633 nm missed the measured one by 4 percentage points in the median, but by 19 to 28 in copper, TiN and AuAl₂, and in an earlier test by 38 in VN."}, "notes": ["The spectrum is that of independent particles, without local fields or spin–orbit coupling. The free electrons' damping isn't calculated, but taken as 0.1 eV. The transitions between bands are smeared by 0.1 eV, and their lifetimes, which would smooth peaks and dips, are left out.", "A reflectance is a flat surface's at normal incidence, and the colour is that of its mirror reflection in daylight. They and ε are means over polarisations. The film is free-standing and has that mean ε, and the sunlight is AM1.5G. The sphere is far smaller than the wavelength, and a value for a range is a mean over photon energy. The dip is the lowest clear local minimum from 390 to 750 nm, and its place is only rough.", "The lowest plasmon is taken as the first energy at which ε₁ rises through zero with an ε₂ under 2, or under 5 if that zero is sharp. The strongest peak of energy loss can lie far higher. Over 8 eV ε₁ often grazes zero, so the plasmon can be many eV wide, and another zero could have counted. Its energy hasn't been tested against measurement."], "caution": "The crystal's structure or ground state is in some doubt; see the notes after the results.", "structure": {"cell": {"a": 8.11, "b": 8.718, "c": 14.036}, "sites": [["Ca", "8f", 0.25, 0.25, 0.25], ["Ca", "8h", 0, 0.2449, 0], ["Zn", "8i", 0, 0, 0.3336], ["Si", "8i", 0, 0, 0.1659], ["Si", "16n", 0.2491, 0, 0.4169]], "relaxed_in": "r²SCAN", "starting_structure": "a calculated one, made by putting other elements into a structure from the Materials Project or the Crystallography Open Database and relaxing it with the learned potential PET-OMat"}, "values": {"unscreened_plasma_energy_of_free_electrons_eV": 3.64, "least_unscreened_plasma_energy_over_polarisations_eV": 2.36, "polarisation_of_plasmon_and_onset": "along a", "lowest_plasmon_eV": 14.19, "interband_onset_eV": null, "reflectance_percent": {"450 nm": 45, "550 nm": 31, "633 nm": 28, "650 nm": 29}, "permittivity_at_633_nm": {"ε1": 4.7, "ε2": 5.8}, "dip_in_reflectance": {"wavelength_nm": 620, "reflectance_percent": 28}, "interband_ε2": {"0.5 eV": 14, "0.75 eV": 16, "1 eV": 18, "1.25 eV": 16, "1.5 eV": 10, "2 eV": 5.4, "3 eV": 17, "5 eV": 8.4}, "colour_CIELAB": {"L*": 63, "a*": 2, "b*": -15, "C*": 15}, "sunlight_absorbed_by_an_opaque_piece_percent": 56, "daylight_through_a_10_nm_film_percent": 49, "width_of_hyperbolic_range_eV": 0.0, "absorption_of_a_small_sphere_in_water_um2_per_um3": {"400 to 700 nm": 11, "700 to 1350 nm": 11}, "mean_interband_ε2_from_800_to_2500_nm": 15}, "ground_state": {"method": "r²SCAN", "program": "dft", "energy_above_hull_meV_per_atom": 0, "magnetic_order": "none"}, "notes_on_the_results": {"notes": ["The free electrons' plasma energy is 3.64 eV (4.3 along a, 2.4 along b and 3.9 along c). The plasmon is given for light polarised along a, where the crystal conducts best. That polarisation's ε₁ first rises through zero at 1.51 eV, but with an ε₂ of 11 that is too damped to count as a plasmon. The lowest zero that is sharp, or has little loss, is the plasmon at 14.19 eV.", "Up to 8 eV, the mean ε₂ of the transitions between bands has local peaks of 19 at 0.9 eV and 19 at 2.9 eV. For light polarised along a, the ε₂ of the transitions between bands is already over 1 at 0.3 eV, the lowest energy that is looked at, so no onset is given. A clear window, in which it stays under 1 just above the plasmon, is looked for only where the plasmon lies under 5 eV.", "At 633 nm, depending on the polarisation, it reflects 26% along a, 31% along b and 28% along c, a contrast of 5 points.", "Between 0.5 and 5 eV, a small sphere of it in water absorbs with its most prominent peak at 1.75 eV, where its cross-section for each volume is 16 μm² per μm³ and ε is −0.17 + 7.9i for the polarisation that absorbs most. By 5 eV that cross-section has risen further, to 54. The sphere's plasmon needs ε₁ near −3.5 and a small ε₂.", "From 3.61 eV to 5.22 eV, ε₁ is negative for one polarisation and positive for another, and that is the widest of several such stretches. But to count as hyperbolic it has to be larger in size than ε₂ in both, and no such range is 0.05 eV wide. Within that stretch it comes nearest at 4.28 eV, where ε is −5.3 + 13i along a, 4.6 + 9.8i along b and −6.7 + 14i along c.", "The remaining notes are on the crystal's structure and ground state.", "Learned potentials relaxed some other structures of this formula and put them higher, and DFT didn't calculate them, so one may still be lower."]}, "run_times": {"this_property": ["r²SCAN single point with independent-particle optics (12 atoms, 243 k-points, 91 empty bands): 21 min on 4 vCPUs (AMD EPYC)."]}}